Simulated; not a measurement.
{"material": "WIr₃ on 6H-SiC(0001)", "family": "contacts to silicon carbide", "design": {"semiconductor": "6H-SiC", "face": "(0001)", "contact": "WIr3"}, "name": "WIr₃ on 6H-SiC(0001)", "semiconductor": "6H-SiC", "semiconductor_face": "(0001)", "contact": "WIr3", "contact_structure": "relaxed from COD 1538094", "contact_space_group": "P6_3/mmc", "spin": "none, so any magnetic order is left out", "terminating_element": null, "segregated_element": null, "method": "Periodic cells of alternating semiconductor and contact, each with two interfaces and its own orientation of the contact, which takes the strain. The learned potential PET-MAD chose each cell's endings and arrangement. Our DFT code then relaxed all but the semiconductor's middle in r²SCAN (PAW, 480 eV). A barrier joins r²SCAN's Fermi level to the bulk's HSE06 band edges through the electrostatic potential in that middle, with spin–orbit coupling in the valence edge. It is the named face's, and the interface energy is the mean of that face's and the opposite one's. The interface energy is against the bulk semiconductor and the strained contact, whose strain energy is the learned potential's, at the chemical potentials given, and against the pure element for any added atoms. A relaxation has settled once its forces are under 0.12 eV/Å and the next step promises under 0.03 eV, or once they are under 0.35 eV/Å and two steps have gained under 0.03 eV.", "check_against_measurements": {"summary": "This method failed its comparison with measurements on such contacts. Against 8 published barriers of cleanly laid or reacted contacts on bare 6H-SiC, it was 0.39 eV off (root mean square), and 0.18 eV too high on average. Seven more, on oxygen-covered 3C-SiC, were 0.71 eV too low. Over all 15, the difference between two contacts was 0.51 eV off, which is worse than the 0.41 eV of predicting none, and had the right sign in only 12 of 23 pairs that differ by 0.2 eV or more. Most compounds, and interface energies, are unchecked. The calculated gaps are 0.11 to 0.14 eV under the measured ones in Hara's thesis (Kyoto University). So these values are this method's, and aren't known to be a real contact's.", "properties": {}}, "notes": ["with one cell, the barrier is that of the arrangement found, and another search could give a different one", "on this polar face the barrier is rough, as the potential's slope in the semiconductor's middle is followed in a straight line to the face", "every interface is clean and at 0 K; the search lets the outer 3 to 4 Å of each crystal mix, which for a reactive metal can take up most or all of the contact, as that may be only 11 Å thick", "the search is short and can miss the lowest arrangement, and the barriers have no image lowering or band bending", "the k-mesh is shifted to leave out the zone's centre, so states at a band's very edge aren't sampled; a negative barrier means that the Fermi level lies in the band, and its size is rough", "VASP supplied the band edges' small steps from the k-mesh to the true extrema, and the spin–orbit shift", "the search could add or remove outer atoms, so the element that meets the contact needn't be the one that usually ends this face"], "electron_barrier_eV": 1.37, "hole_barrier_eV": 1.54, "hse06_band_gap_eV": 2.91, "interface_energy_J_per_m2": 0.84, "values_are": "means over the cells", "cells_without_a_result": 0, "barrier_standard_error_eV": 0.27, "barrier_standard_error_is": "from the 0.27 eV by which such a contact's cells usually scatter", "chemical_potentials_against_the_elements_eV": {"Si": -0.36, "C": -0.36, "W": -0.73, "Ir": -0.24}, "cells": [{"contact_face": "(0001)", "contact_strains_percent": [-3.3, -3.3], "area_angstrom2": 24.6, "formula": "C24Ir18Si28W5", "electron_barrier_eV": 1.37, "hole_barrier_eV": 1.54, "interface_energy_J_per_m2": 0.84, "rough_electron_barrier_at_the_opposite_face_eV": 0.79, "k_mesh": [6, 6, 1], "largest_force_eV_per_angstrom": 0.089, "relaxation_settled": true, "thickest_mixed_layer_angstrom": 0.9, "contact_atoms": 23, "contact_atoms_over_3.6_angstrom_from_the_semiconductors": 12, "structure_from_the_learned_potential": {"lattice_angstrom": [[0.0, 5.329, 0.0], [-4.615, -2.664, 0.0], [-1.55, -2.675, 35.563]], "species": ["Ir", "Ir", "Ir", "W", "Si", "Ir", "Ir", "Ir", "Si", "Si", "Si", "C", "C", "C", "Si", "Si", "Si", "C", "C", "C", "Si", "Si", "Si", "C", "C", "C", "Si", "Si", "Si", "C", "C", "C", "Si", "Si", "Si", "C", "C", "C", "Si", "Si", "Si", "C", "C", "C", "Si", "Si", "Si", "C", "C", "C", "Si", "Si", "Si", "C", "C", "C", "Si", "Si", "Si", "W", "Ir", "Ir", "Ir", "Ir", "Ir", "Ir", "W", "Ir", "Ir", "Ir", "W", "Ir", "Ir", "Ir", "W"], "cartesian_positions_angstrom": [[-3.096, 2.666, -13.914], [-0.748, 4.028, -13.909], [-0.738, 1.315, -13.912], [-3.066, 0.006, -13.78], [-1.536, 2.664, -12.117], [-3.462, -1.557, -11.319], [-1.539, 0.44, -11.324], [-4.228, 1.107, -11.32], [-0.274, 1.955, -9.729], [-1.56, 4.11, -9.73], [-2.781, 1.92, -9.729], [-0.013, 1.789, -7.868], [-1.544, 4.424, -7.869], [-3.06, 1.78, -7.869], [-4.616, -2.666, -7.265], [-3.077, -0.001, -7.253], [-1.539, 2.664, -7.185], [-3.078, -0.0, -5.359], [-0.002, -0.0, -5.365], [-1.54, 2.664, -5.322], [0.003, 1.774, -4.713], [-1.539, 4.446, -4.713], [-3.082, 1.774, -4.713], [0.0, 1.776, -2.831], [-1.538, 4.441, -2.831], [-3.077, 1.776, -2.831], [-1.538, 0.888, -2.204], [-3.077, -1.776, -2.204], [0.0, 3.553, -2.204], [-1.538, 0.888, -0.317], [-3.077, -1.776, -0.317], [0.0, 3.553, -0.317], [-3.077, 0.0, 0.314], [0.0, 0.0, 0.314], [-1.538, 2.664, 0.314], [-3.077, 0.0, 2.206], [0.0, 0.0, 2.206], [-1.538, 2.664, 2.206], [-1.538, 0.888, 2.831], [-3.077, -1.776, 2.831], [0.0, 3.553, 2.831], [-1.541, 0.89, 4.718], [-3.074, -1.774, 4.718], [0.001, 3.55, 4.718], [-0.001, 1.769, 5.348], [-1.531, 4.444, 5.348], [-3.083, 1.782, 5.348], [-1.526, 4.448, 7.234], [-3.089, 1.788, 7.234], [-4.617, -0.9, 7.235], [-3.077, 0.003, 7.838], [-1.539, 2.667, 7.85], [-4.616, 2.667, 7.916], [-3.078, 0.002, 9.686], [-1.538, 2.667, 9.712], [-4.617, 2.665, 9.9], [-3.016, 1.728, 10.422], [-1.613, -0.913, 10.422], [-4.602, -0.81, 10.422], [-4.613, 2.655, 12.759], [-2.34, 1.346, 12.71], [-2.267, 4.008, 12.712], [-4.615, -0.053, 12.713], [-3.076, 2.665, 14.937], [-0.778, 1.318, 14.938], [-0.76, 3.978, 14.937], [-3.076, -0.01, 14.961], [-2.302, 1.328, 17.195], [-2.304, 3.981, 17.197], [-0.008, 2.657, 17.195], [-4.615, 2.656, 17.208], [-0.764, 1.322, 19.44], [-3.082, 2.651, 19.441], [-0.772, 3.991, 19.437], [-3.077, -0.007, 19.452]]}, "structure_relaxed_in_r2scan": {"lattice_angstrom": [[0.0, 5.329, 0.0], [-4.615, -2.664, 0.0], [-1.543, -2.689, 35.58]], "species": ["Ir", "Ir", "Ir", "W", "Si", "Ir", "Ir", "Ir", "Si", "Si", "Si", "C", "C", "C", "Si", "Si", "Si", "C", "C", "C", "Si", "Si", "Si", "C", "C", "C", "Si", "Si", "Si", "C", "C", "C", "Si", "Si", "Si", "C", "C", "C", "Si", "Si", "Si", "C", "C", "C", "Si", "Si", "Si", "C", "C", "C", "Si", "Si", "Si", "C", "C", "C", "Si", "Si", "Si", "W", "Ir", "Ir", "Ir", "Ir", "Ir", "Ir", "W", "Ir", "Ir", "Ir", "W", "Ir", "Ir", "Ir", "W"], "cartesian_positions_angstrom": [[-3.089, 2.686, -13.977], [-0.748, 4.023, -13.966], [-0.756, 1.324, -13.973], [-3.071, 0.015, -13.71], [-1.538, 2.67, -12.17], [-3.476, -1.551, -11.306], [-1.529, 0.432, -11.306], [-4.221, 1.122, -11.297], [-0.291, 1.999, -9.724], [-1.585, 4.079, -9.725], [-2.739, 1.919, -9.724], [-0.013, 1.791, -7.867], [-1.546, 4.422, -7.868], [-3.057, 1.778, -7.867], [-4.615, -2.665, -7.277], [-3.077, -0.0, -7.257], [-1.538, 2.664, -7.182], [-3.076, -0.0, -5.356], [-0.0, 0.001, -5.368], [-1.539, 2.664, -5.315], [0.004, 1.774, -4.717], [-1.537, 4.446, -4.717], [-3.082, 1.775, -4.718], [0.0, 1.776, -2.831], [-1.538, 4.441, -2.831], [-3.077, 1.776, -2.831], [-1.538, 0.888, -2.204], [-3.077, -1.776, -2.204], [0.0, 3.553, -2.204], [-1.538, 0.888, -0.317], [-3.077, -1.776, -0.317], [0.0, 3.553, -0.317], [-3.077, 0.0, 0.314], [0.0, 0.0, 0.314], [-1.538, 2.664, 0.314], [-3.077, 0.0, 2.206], [0.0, 0.0, 2.206], [-1.538, 2.664, 2.206], [-1.538, 0.888, 2.831], [-3.077, -1.776, 2.831], [0.0, 3.553, 2.831], [-1.542, 0.89, 4.716], [-3.074, -1.774, 4.716], [0.001, 3.548, 4.716], [-0.001, 1.766, 5.345], [-1.529, 4.444, 5.344], [-3.085, 1.782, 5.345], [-1.526, 4.447, 7.23], [-3.088, 1.785, 7.23], [-4.616, -0.901, 7.231], [-3.076, 0.001, 7.832], [-1.539, 2.665, 7.842], [-4.616, 2.665, 7.916], [-3.076, 0.002, 9.67], [-1.538, 2.665, 9.693], [-4.616, 2.666, 9.938], [-2.996, 1.716, 10.418], [-1.634, -0.928, 10.418], [-4.602, -0.783, 10.418], [-4.612, 2.666, 12.632], [-2.341, 1.354, 12.718], [-2.264, 4.016, 12.713], [-4.611, -0.043, 12.717], [-3.079, 2.677, 14.919], [-0.772, 1.321, 14.92], [-0.756, 3.989, 14.916], [-3.072, -0.003, 14.889], [-2.306, 1.337, 17.168], [-2.299, 3.979, 17.162], [-0.009, 2.65, 17.164], [-4.614, 2.656, 17.152], [-0.767, 1.319, 19.375], [-3.08, 2.656, 19.38], [-0.77, 3.988, 19.38], [-3.077, -0.011, 19.434]]}}], "notes_on_the_results": {"notes": ["the chemical potentials given are in the middle of the range that the two crystals allow; the search could add or remove atoms at those, as if from a reservoir, and the interface energy includes what that gained; had the two crystals been their only source, with pure elements left over, the same cells would give about 1.5 J/m², or less if those elements reacted in turn"]}, "run_times": ["structure search with the learned potential PET-MAD, 2 runs (75 to 162 atoms): 508 to 1,017 s each on 16 vCPUs (AMD EPYC).", "r²SCAN relaxation in our DFT code (75 atoms): 160 s on 16 vCPUs (AMD EPYC).", "r²SCAN single point in our DFT code (75 atoms): 159 s on 16 vCPUs (AMD EPYC)."]}